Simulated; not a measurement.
{"material": "amorphous Al oxynitride with 40% N", "nominal_atomic_percent": {"Al": 44.44, "N": 22.22, "O": 33.33}, "how_its_cells_were_made": "The learned potential PET-MAD-S 1.6 cooled 6 melts of about 99 atoms (starting temperature 3400 to 4000 K) at 75 to 89 K/ps, with its pressure corrected to DFT's, to 45% of their starting temperature, and then to 300 K in a few ps. VASP, in r²SCAN+rVV10 without spin, then relaxed each glass's atoms and volume at 0 K. Springs kept the hot anions from pairing. So fast a quench leaves more disorder than a real glass has, and the composition may really crystallise or unmix.", "cell": "Number 2 of 6. One cell's values scatter about the glass's.", "atoms_in_the_cell": {"Al": 44, "N": 22, "O": 33}, "structure": {"method": "A learned potential's quench, last relaxed in r²SCAN+rVV10 by our DFT code.", "cubic_cell_side_angstrom": 10.275, "positions_angstrom": {"Al": [[1.34, 8.92, 6.5], [2.54, 3.89, 9.01], [0.42, 2.21, 0.69], [5.39, 7.88, 0.03], [4.1, 7.19, 5.02], [6.25, 1.49, 4.13], [5.42, 8.17, 7.74], [9.03, 0.24, 2.85], [8.78, 0.68, 6.08], [7.4, 10.24, 8.86], [2.61, 9.35, 0.34], [2.02, 6.04, 6.88], [5.05, 4.97, 8.5], [4.04, 1.21, 2.31], [6.83, 5.52, 1.3], [2.53, 9.18, 3.48], [2.59, 3.85, 3.4], [4.33, 4.37, 6.01], [5.24, 9.03, 3.08], [8.66, 8.12, 6.8], [1.07, 4.92, 0.87], [0.16, 8.08, 1.49], [7.72, 8.6, 1.09], [2.63, 1.0, 7.91], [4.1, 10.08, 5.69], [4.91, 3.46, 1.13], [7.38, 2.85, 2.4], [1.31, 3.2, 5.91], [10.08, 9.94, 9.09], [0.03, 2.43, 8.04], [9.26, 8.2, 4.22], [8.66, 5.21, 4.03], [0.81, 7.04, 9.32], [7.49, 3.31, 9.37], [3.65, 6.56, 1.94], [9.39, 5.02, 7.28], [5.0, 0.78, 9.46], [7.62, 6.45, 8.94], [10.12, 2.85, 3.01], [5.86, 1.95, 7.13], [1.37, 6.48, 3.71], [5.69, 4.9, 3.48], [8.26, 3.12, 5.51], [6.86, 6.36, 5.8]], "N": [[5.79, 3.1, 3.35], [3.94, 7.82, 3.32], [4.31, 0.95, 7.15], [4.84, 0.33, 3.88], [4.84, 8.42, 6.09], [9.79, 2.29, 6.27], [5.77, 9.33, 9.13], [7.04, 3.71, 0.83], [0.06, 1.26, 2.18], [8.96, 8.68, 2.41], [7.11, 1.65, 5.76], [1.86, 2.69, 7.71], [2.19, 5.43, 2.43], [2.37, 9.67, 5.21], [6.68, 1.7, 8.8], [8.69, 9.79, 7.58], [5.25, 5.7, 5.11], [7.17, 7.02, 0.3], [0.89, 8.8, 10.18], [8.16, 5.0, 5.89], [8.59, 3.41, 3.72], [5.01, 5.35, 1.78]], "O": [[10.1, 1.42, 9.49], [2.4, 6.52, 5.2], [2.9, 10.13, 1.97], [7.07, 7.29, 7.44], [5.42, 3.67, 7.13], [6.86, 4.9, 8.73], [7.81, 7.72, 5.16], [5.01, 6.77, 8.82], [7.28, 5.73, 3.06], [0.73, 4.88, 6.59], [1.64, 7.52, 7.71], [3.36, 2.82, 2.26], [1.67, 5.46, 9.4], [10.18, 8.11, 5.86], [3.64, 7.83, 0.58], [4.24, 3.93, 9.69], [1.03, 3.41, 4.11], [3.46, 5.14, 7.42], [3.09, 3.62, 5.12], [9.15, 3.75, 8.56], [6.03, 8.89, 1.58], [10.1, 3.8, 1.49], [4.98, 1.56, 0.83], [9.14, 10.07, 4.58], [1.16, 10.19, 7.74], [9.91, 6.4, 3.88], [7.45, 1.07, 2.78], [1.25, 8.1, 2.92], [9.33, 6.61, 8.25], [3.2, 0.35, 9.52], [1.74, 3.23, 0.16], [8.46, 9.67, 10.15], [0.11, 6.48, 0.7]]}}, "density": {"method": "The volume that VASP's r²SCAN+rVV10 gave after the learned potential's quench.", "known_error": "It was 4% from the measured density (root mean square) in 45 oxide glasses and dense films.", "g_per_cm3": 3.1}, "thermal_conductivity": {"method": "Calculated by the harmonic theory of Allen and Feldman, in r²SCAN+rVV10 without spin, by our plane-wave PAW DFT code. That relaxed the cell's atoms again at its volume, to 0.003 eV/Å, and found its force constants by perturbation theory, at 500 eV and Γ. They were interpolated to 4×4×4 wavevectors, with the long-ranged forces of the Born charges. A mode's diffusivity sums its couplings to the others by the heat flux, and we gave that sum's delta function a Gaussian's standard deviation of 1.6 meV, which is four spacings of the lower half of the modes. The modes have Bose–Einstein statistics, and the structure is frozen at every temperature. Anharmonicity, the long free paths of sound waves, any electrons' heat and a film's interfaces are left out.", "known_error": "It usually reads low, and it failed its check on films. For about 55 bulk oxide glasses at room temperature, it gave a median 0.8 of the measured value, and 0.65 to 1.1 for eight in ten. About a quarter of those were measured as diffusivities, which we multiplied by our own heat capacities. For 19 oxide and nitride films the median was 0.8 too, but that range was 0.5 to 1.6, and it predicted the changes between one laboratory's films no better than assuming none. In–Zn and In–Ga–Zn oxides read 0.45 to 0.75, and no oxide of Hf or Zr could be checked. Other temperatures are nearly unchecked, and the cold values can be much lower still, as Si₃N₄'s was at 100 K.", "cautions": ["Some of these results are doubtful; see the notes after them."], "at_300_k_w_per_m_k": 1.53, "along_x_y_and_z_at_300_k_w_per_m_k": [1.44, 1.49, 1.67], "by_temperature_w_per_m_k": {"100 K": 0.558, "150 K": 0.91, "200 K": 1.18, "250 K": 1.39, "300 K": 1.53, "400 K": 1.72, "500 K": 1.83, "600 K": 1.9}, "notes_on_the_results": {"cautions": ["In this cell, halving or doubling the Gaussian changes the value at 100 K by 15%."]}}, "dielectric_response": {"method": "Perturbation theory in r²SCAN+rVV10 by our DFT code, on a shifted 2×2×2 mesh, with the ions' part from the harmonic modes at Γ. One soft mode can dominate that part in a cell.", "known_error": "These weren't themselves checked against measurements. In 356 oxide cells both constants were a median 2% above those of a method in VASP, whose static constant erred by about 25% against measured oxides. That one was 1.6 to 1.8 times too high for five of nine films with much La or Zr, and only 0.4 to 0.6 of the four highest measured constants, those of Nb₂O₅, SrTa₂O₆, LaLuO₃ and a bismuth borate.", "electronic_dielectric_constant": 3.43, "static_dielectric_constant": 8.66, "mean_born_charges_e": {"Al": 2.66, "N": -2.29, "O": -2.01}}, "run_times": ["r²SCAN+rVV10 relaxation, perturbation theory with a field and Allen–Feldman sums in our DFT code (99 atoms): 337 s on 16 vCPUs (AMD EPYC)."]}